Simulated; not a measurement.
{"formula": "La6PdAu2N", "space_group": "P2_1/c", "property": "Mössbauer parameters", "of": {"nucleus": "197Au"}, "method": {"name": "r²SCAN", "program": "dft", "known_error": "Those of linear gold(I) were 11 to 38% too small, and those of square-planar gold(III) up to 1.9 mm/s off, most of all where the measured one is near zero. These runs use the DFT code's usual PAW data, as the ground state did."}, "notes": ["The hyperfine field rests on the calculated magnetic order, leaves out its orbital and dipolar parts, which can be as large, and isn't given as a value. It has hardly been tested at this nucleus, and may be several times off.", "Spin–orbit coupling is left out, which can move the gradients at and beside Au. In our tests it moved some heavy elements' by next to nothing, and Bi's in Bi₂Se₃ by over half.", "The gradients are those of the magnetic state, whose order, uneven filling of the orbitals or slight distortion can give a site a gradient or an asymmetry that the structure's symmetry forbids.", "Where the asymmetry is near 1, the signs and Vzz's axis say little.", "The line was fitted to shifts from −1.47 to +2.45 mm/s, so one outside that range may be further off."], "caution": "The crystal's structure or ground state is in some doubt; see the notes after the results.", "structure": {"cell": {"a": 6.944, "b": 7.649, "c": 12.564, "beta": 121.69}, "sites": [["La", "4e", 0.1359, 0.0333, 0.2688], ["La", "4e", 0.2571, 0.669, 0.0634], ["La", "4e", 0.3958, 0.2114, 0.0603], ["Pd", "2a", 0, 0, 0], ["Au", "4e", 0.3187, 0.0973, 0.7652], ["N", "2d", 0.5, 0, 0.5]], "relaxed_in": "r²SCAN", "starting_structure": "a calculated one from the Alexandria database"}, "values": {"sites": {"Au": {"isomer_shift_mm_per_s": null, "quadrupole_splitting_mm_per_s": 1.93, "Vzz_1e21_V_per_m2": 16.4, "asymmetry": 0.84, "Vzz_axis": "at 58° to its shortest bond (to La)", "contact_hyperfine_field_T": null}}}, "ground_state": {"method": "r²SCAN", "program": "dft", "energy_above_hull_meV_per_atom": 59, "magnetic_order": "ferromagnetic", "kind_of_order_is_decided_in_this_method": false}, "notes_on_the_results": {"notes": ["The parameters are for atoms at rest. Velocities are for the γ ray of 77.3 keV. The splitting has the sign of eQVzz, for the ground level's tabulated quadrupole moment Q of +547 mb (Stone, IAEA, INDC(NDS)-0833, 2021).", "At Au the isomer shift comes out as +7.42 mm/s.", "At Au the calculation gives a contact hyperfine field of +9.8 T, counted as positive along the crystal's net spin moment.", "By Löwdin's projections in the DFT code, Au's d orbitals hold 9.54 electrons, and dxy + dx²−y² − (dxz + dyz)/2 − dz² is +0.01, with z along the axis of Vzz. These counts move charge from anions to cations, so they compare only between sites with like neighbours, and to about 0.03 electron. A positive imbalance makes Vzz more positive, but uneven p orbitals, which aren't counted, often outweigh it.", "The isomer shift is against a source in Pt, from the density at the nucleus by a straight line that is fitted to the measured shifts of 12 sites. It misses those by nearly a fifth of their range, so the shift isn't given as a value.", "The remaining notes are on the crystal's structure and ground state.", "The magnetic order is undecided, since the lowest states are too close to rank with confidence. DFT often gives a metal weak moments that the real one lacks, so this one's may not be real."]}, "run_times": {"this_property": ["r²SCAN single point with electric field gradients (20 atoms, 336 k-points, spin-polarised): 8.8 min on 16 vCPUs (Intel Xeon).", "r²SCAN single point with electric field gradients on a coarser k-mesh as a check (20 atoms, 168 k-points, spin-polarised): 3.2 min on 16 vCPUs (Intel Xeon).", "r²SCAN single point (20 atoms, 168 k-points, spin-polarised): 4.0 min on 16 vCPUs (Intel Xeon).", "Together these used 4.3 vCPU-hours."]}}